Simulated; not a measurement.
{"formula": "Sc11Nb3O24", "space_group": "P1", "property": "point defect", "of": {"defect": "Nb on Sc's site", "site": ["Sc", "1a", 0.5118, 0.5088, 0.4986]}, "method": {"name": "r²SCAN supercell at one k-point, searched from several starting structures in PBEsol, relaxed in VASP, given its energies by single points in our DFT code, corrected for its size, and set against HSE06's band edges", "program": "VASP 6.6.1 for the supercells' structures, with our DFT code for their energies, our DFT code for the band edges and the permittivity, and pydefect 0.10.1 for the correction", "known_error": "This sort of defect wasn't checked systematically, but donors' levels deeper than 0.1 eV were 0.4 eV from measured ones on average, and anion vacancies' 0.6 eV; formation energies were 0.5 eV off for Schottky and Frenkel pairs, nearly all in halides, and a like calculation of neutral oxygen vacancies was 0.8 eV off. All those tests but the oxygen vacancies' had VASP's energies for the supercells, and not our DFT code's. The cells weren't relaxed again in our DFT code, which would usually change the energies only slightly."}, "notes": ["Where Nb has a partly filled d or f shell, its levels are less sure, since r²SCAN misplaces such a shell.", "Each charge's spin was chosen at a k-point that splits degenerate levels, and in PBEsol unless another came close there, so a higher one may be the true one. Only the nearest neighbours are listed, so longer bonds may be left out. In such a compound of Nb, HSE06's gap may be too wide as well as too narrow, and the levels' depths err with it. The edges' error also passes into the formation energies of charged states, and of those with a shallow or localised carrier.", "The remaining notes are on the crystal's structure and ground state.", "In a wide-gap oxide of Ti, V, Nb, Ta, Mo or W, the gap in r²SCAN is typically 0 to 15% below the measured edge of absorption, by our tests."], "caution": "Some of these results are doubtful; see the notes after them.", "structure": {"cell": {"a": 6.071, "b": 6.115, "c": 23.563, "alpha": 92.93, "beta": 92.93, "gamma": 99.26}, "sites": [["Sc", "1a", 0, 0, 0], ["Sc", "1a", 0.0055, 0.8263, 0.1546], ["Sc", "1a", 0.0232, 0.6618, 0.3032], ["Sc", "1a", 0.0427, 0.3941, 0.5692], ["Sc", "1a", 0.0479, 0.1536, 0.8674], ["Sc", "1a", 0.2276, 0.7498, 0.687], ["Sc", "1a", 0.234, 0.5146, 0.9823], ["Sc", "1a", 0.2733, 0.8998, 0.5533], ["Sc", "1a", 0.2733, 0.4138, 0.1175], ["Sc", "1a", 0.3013, 0.6387, 0.8267], ["Sc", "1a", 0.477, 0.0064, 0.9364], ["Sc", "1a", 0.4869, 0.7766, 0.2312], ["Sc", "1a", 0.5118, 0.5088, 0.4986], ["Sc", "1a", 0.5145, 0.1569, 0.8043], ["Sc", "1a", 0.5517, 0.6571, 0.3664], ["Sc", "1a", 0.7315, 0.2608, 0.1857], ["Sc", "1a", 0.7381, 0.0229, 0.4815], ["Sc", "1a", 0.7719, 0.4114, 0.0548], ["Sc", "1a", 0.8048, 0.1451, 0.326], ["Sc", "1a", 0.8108, 0.91, 0.6149], ["Sc", "1a", 0.9805, 0.5099, 0.4354], ["Sc", "1a", 0.9827, 0.2716, 0.7312], ["Nb", "1a", 0.2561, 0.2452, 0.2491], ["Nb", "1a", 0.2724, 0.0849, 0.404], ["Nb", "1a", 0.5113, 0.3189, 0.6517], ["Nb", "1a", 0.5437, 0.8928, 0.0755], ["Nb", "1a", 0.7535, 0.7491, 0.7492], ["Nb", "1a", 0.7675, 0.5817, 0.9041], ["O", "1a", 0.0245, 0.6197, 0.7584], ["O", "1a", 0.0499, 0.5076, 0.8791], ["O", "1a", 0.0536, 0.7042, 0.608], ["O", "1a", 0.0845, 0.3039, 0.0453], ["O", "1a", 0.1282, 0.1694, 0.172], ["O", "1a", 0.1532, 0.1177, 0.3217], ["O", "1a", 0.1628, 0.7614, 0.3865], ["O", "1a", 0.1593, 0.8335, 0.2342], ["O", "1a", 0.1938, 0.6028, 0.5061], ["O", "1a", 0.2252, 0.2024, 0.946], ["O", "1a", 0.2327, 0.407, 0.6796], ["O", "1a", 0.2357, 0.3003, 0.7982], ["O", "1a", 0.2945, 0.865, 0.0103], ["O", "1a", 0.2966, 0.9541, 0.8564], ["O", "1a", 0.3054, 0.7625, 0.1238], ["O", "1a", 0.3386, 0.536, 0.2941], ["O", "1a", 0.3734, 0.4078, 0.4135], ["O", "1a", 0.388, 0.0683, 0.4811], ["O", "1a", 0.4028, 0.0089, 0.6422], ["O", "1a", 0.4027, 0.3687, 0.5769], ["O", "1a", 0.4438, 0.8414, 0.7572], ["O", "1a", 0.4663, 0.6496, 0.9218], ["O", "1a", 0.4731, 0.4564, 0.1962], ["O", "1a", 0.4883, 0.555, 0.0481], ["O", "1a", 0.5304, 0.1952, 0.1043], ["O", "1a", 0.5327, 0.1291, 0.2585], ["O", "1a", 0.5559, 0.0115, 0.3788], ["O", "1a", 0.5919, 0.8156, 0.5481], ["O", "1a", 0.6299, 0.6677, 0.6707], ["O", "1a", 0.6456, 0.3273, 0.7331], ["O", "1a", 0.6525, 0.6142, 0.822], ["O", "1a", 0.6539, 0.2591, 0.8876], ["O", "1a", 0.6823, 0.0989, 0.0081], ["O", "1a", 0.6976, 0.9175, 0.1693], ["O", "1a", 0.7291, 0.71, 0.446], ["O", "1a", 0.7413, 0.8057, 0.296], ["O", "1a", 0.791, 0.3635, 0.505], ["O", "1a", 0.8019, 0.4606, 0.3561], ["O", "1a", 0.8102, 0.2613, 0.632], ["O", "1a", 0.8316, 0.0376, 0.7946], ["O", "1a", 0.852, 0.8461, 0.0719], ["O", "1a", 0.8632, 0.9067, 0.9145], ["O", "1a", 0.8897, 0.568, 0.9808], ["O", "1a", 0.9134, 0.488, 0.1365], ["O", "1a", 0.9455, 0.3479, 0.2563], ["O", "1a", 0.9725, 0.1528, 0.421], ["O", "1a", 0.9734, 0.9499, 0.6994], ["O", "1a", 0.998, 0.0534, 0.5482]], "relaxed_in": "r²SCAN", "starting_structure": "a calculated one from the Materials Project"}, "values": {"host_band_gap_eV": 4.52, "stable_charges": [2, 1, 0], "further_charges_may_be_stable": true, "transition_levels": [{"charges": "+2/+1", "above_valence_band_eV": null, "below_conduction_band_eV": null}, {"charges": "+1/0", "above_valence_band_eV": null, "below_conduction_band_eV": null}], "formation_energy_with_fermi_level_at_valence_band_top_eV": {"+2": -7.24, "+1": null, "0": null}, "formation_energy_with_fermi_level_in_mid_gap_eV": -2.71, "growth_for_these_energies": {"favours_the_defect": "most", "chemical_potentials_from_elements_at_0_K_eV": {"Nb": -0.74, "Sc": -3.78}, "in_equilibrium_with": ["the phases into which the crystal would decompose, in its place", "solid Sc₂O₃ from the Materials Project", "solid ScNb₃O₆ from our own calculations"]}, "opposite_growth": {"chemical_potentials_from_elements_at_0_K_eV": {"Nb": -7.77, "Sc": -7.99}, "in_equilibrium_with": ["the phases into which the crystal would decompose, in its place", "O₂ gas at 1000 K and 1 bar", "solid Sc₂O₃ from the Materials Project", "solid ScNbO₄ from the Materials Project"], "adds_to_formation_energy_eV": 2.81}, "unpaired_electrons": {"+2": 0, "+1": 1}}, "ground_state": {"method": "r²SCAN", "program": "our DFT code", "energy_above_hull_meV_per_atom": 12, "magnetic_order": "none"}, "notes_on_the_results": {"notes": ["Charges from +2 to 0 were calculated, in a supercell of 228 atoms whose images lie 9.3 Å apart. There, at one mean-value k-point, away from Γ, VASP relaxed twelve defect structures with PBEsol, and then, with r²SCAN, the best at each charge that the defect held. A relaxation stops, often at its first step in the second functional, once it is predicted to gain under 4 meV more in the first or 8 meV in the second, and that gain is counted. One that runs out of steps may have up to 50 meV left. The size correction (after Kumagai and Oba) uses a static permittivity of 24 to 32 by axis. Of three sites it is on the one that is lowest at a charge of +2, by 0.26 and 0.61 eV in PBEsol. Its other charges were started only there, and on another site its levels may differ. Of the 22 sites that Sc has, only three were calculated.", "Aligned by the mean electrostatic potential, HSE06's valence-band top lies 0.66 eV below r²SCAN's, and its conduction-band bottom 0.42 eV above r²SCAN's, whose gap is 3.45 eV with the supercell's settings. Unless it is said below, a deep level stays put while those edges move, so its depth changes by that edge's shift.", "The formation energies and levels are from single points in our DFT code with r²SCAN, at the same k-point, on the structures that VASP relaxed: the perfect cell's and the defect's at a charge of +2, and also as the trapped electron distorts it. The elements' energies are our DFT code's too, as the chemical potentials are. The structures, the spins, the orbitals that decide which states count, the band masses and the relaxation that follows a capture are VASP's. So are r²SCAN's own gap and band edges above, and the energy by which the perfect crystal traps a carrier, which therefore compares only roughly with the energies here.", "It isn't known whether the defect can turn negative.", "At a charge of +2, it has 6 O at 1.95 to 2.09 Å, where Sc had 6 O at 2.04 to 2.16 Å. At a charge of +1 the defect has the localised electron. 77% of its orbital is on one Nb. The Nb's 7 bonds to O, of 1.95 to 2.43 Å, lengthen by between 0.00 and 0.10 Å.", "These energies put the crystal 12 meV per atom above its competing phases of other formulas, which is within the functional's error, so it is taken as level with them, which narrows the chemical potentials' range or fixes them.", "The following capture's numbers are only for information, and aren't settled, since the energy of one of its two charges isn't. At a charge of +1 the defect can capture a hole from the valence-band top, which frees 3.89 eV. The atoms then move, by 1.5 amu^½ Å in mass-weighted distance, and give 0.84 eV to phonons, so the emission peaks at 3.05 eV. Of that relaxation, 0.16 eV is the correction for the cell's size, mostly for the ions' polarisation beyond it. The motion and its forces are only those within the cell. By the forces that set off that motion, the phonons' mean energy is 81 meV, and so the Huang–Rhys factor is 10. That makes the band 0.61 eV wide at half its height in the cold, and 0.64 eV at 300 K. The two states' parabolas cross 2.8 eV up, which is the classical barrier to capture without light. Any error in HSE06's gap passes into these energies.", "An electron traps itself beside it by 0.72 eV, and in the perfect crystal by 0.71 eV, both by VASP, so the defect hardly binds it, and the energy and levels at a charge of +1 aren't counted.", "These numbers aren't settled, and are only for information. With the Fermi level at the valence-band top, the formation energy came out at −3.35 eV at a charge of +1 and 1.09 eV or less at 0. A bound isn't a run's energy, but that of the next charge with a weakly bound carrier added. A localised carrier's energy is from an orbital of the distorted cell without it, and moves with its band edge from r²SCAN to HSE06. Counted from the valence-band top, the runs put the level (+2/+1) at 3.89 eV.", "O₂ is taken as no richer than at 1000 K and 1 bar, and all else is at 0 K. With the Fermi level less than 3.62 eV above the valence-band top its energy is below zero, so it would form until it had pushed the Fermi level back.", "Another form of this crystal is 4 meV per atom lower, so this one may be unstable to a distortion that this supercell can't hold."]}, "run_times": {"this_property": ["Our DFT code, r²SCAN single point (76 atoms, 16 k-points): 23 s on 16 vCPUs (AMD EPYC).", "Our DFT code, HSE06 single point with band energies (76 atoms, 9 k-points, bands at 4 k-points): 12 min on 32 vCPUs (AMD EPYC).", "Our DFT code, r²SCAN single point with band energies (76 atoms, 30 k-points, bands at 4 k-points): 50 s on 16 vCPUs (AMD EPYC).", "Our DFT code, r²SCAN DFPT Γ-point phonons, permittivity and Born charges with their ground state (76 atoms, 16 k-points, further k-points of its own for the field's response): 90 min on 16 vCPUs (AMD EPYC).", "pydefect, finite-size charge corrections, 16 runs: 3 to 10 s each on 4 vCPUs, summing to 78 s.", "Our DFT code, r²SCAN single point, 3 runs (228 atoms, 1 k-point): from 5.2 min to 6.4 min (both of those: charged cell) on 4 vCPUs (Intel Xeon), summing to 18 min.", "Our DFT code, r²SCAN single point with band energies (76 atoms, 30 k-points, bands at 13 k-points): 48 s on 16 vCPUs (AMD EPYC).", "Its runs, timed or not, include those on the perfect crystal, and any on an element, but not those behind its hull of competing phases."]}}